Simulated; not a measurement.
{"material": "amorphous Si₀.₆Nb₀.₄O₂.₂ on InP", "family": "amorphous insulators on silicon, germanium and other cubic channels", "design": {"channel": "InP", "host": "Si", "guest": "Nb", "share": 0.4, "nitrogen": 0}, "what": "one periodic stack of amorphous Si₀.₆Nb₀.₄O₂.₂ and InP(001), with two interfaces", "formula": "In48Nb18O111P40Si27", "method": "A stack is periodic, with two abrupt interfaces on InP(001), and has no native oxide, interlayer, hydrogen or fixed charge. Both of the channel's faces end in In. The insulator has just enough extra anions to take the electrons of the faces' cut bonds. The insulator was melted and quenched between the faces by the learned potential PET-MAD, with every mass set to 25 u, under restraints that keep the channel whole, its back bonds free of anions, the anions apart and the film unpolarised. Then r²SCAN relaxed it for up to about eight steps at one k-point, with the channel's inner planes held, and lined up the two sides by the potentials at their atoms. The insulator's edges are medians over 6 cells of the glass alone, which PET-MAD quenched and r²SCAN relaxed. They are from PBE0 with 1/ε∞ of exact exchange, in one snapshot of PET-MAD's zero-point and 300 K vibrations. The channel's edges are HSE06's at r²SCAN's lattice, with the valence edge raised as spin–orbit coupling raises r²SCAN's. The code is our DFT code, but for the channel's lattice and spin–orbit shift and the glass's ε∞, which are VASP's.", "check_against_measurements": {"summary": "This method failed its check, against internal photoemission from one group on 12 channels and photoemission from seven groups on silicon. Between channels, a change in the insulator's conduction edge over the channel's valence edge was 0.68 eV off (root mean square), where 0.5 was allowed and predicting no change gives 0.70. A change of insulator was 0.69 eV off for electrons, against 0.64, and 0.87 for holes, against 0.92. Without silica, both were about twice as far off as predicting no change. Against internal photoemission, the conduction edges of insulators other than silica lay 0.5 eV too low on silicon, on average, and 0.5 eV too high on germanium. Barriers for holes were 0.7 eV too high on average, and Al₂O₃'s and HfO₂'s on silicon 0.9 to 2.3 eV too high. Nine of the alloy channels weren't compared, SiGe among them. The channel's gap, which the barrier for electrons subtracts, is unchecked, as are the density, the permittivity and the bonds.", "properties": {}}, "caveats": ["The potential feels no long-range field, and it sets where the ions near the interface end up, and so the interface's dipole. Melting eight pairs again in r²SCAN moved their mean barriers by up to 0.7 eV, and the standard errors leave that out.", "A stack has a gap if r²SCAN gives it over 0.3 eV at its one k-point. The others are averaged in, and the mean is unsound if they are the majority.", "By our own rule, a cell is partly crystallised if its cations' strongest Bragg peak is over half a perfect crystal's. Glassy ones have 0.15 to 0.4 of it, and some lie between.", "The hybrid's gaps of these glasses can miss those of real films by about 2 eV either way. Silica's is 9.9 eV against a measured 8.9 (Afanas'ev and Stesmans, 2000)."], "this_stack": {"electron_barrier_ev": 0.812, "hole_barrier_ev": 4.525, "r2scan_gap_at_one_k_point_ev": 0.775}, "mean_of_all_stacks": {"electron_barrier_ev": 1.752, "hole_barrier_ev": 3.585, "percent_with_a_gap": 100.0}, "partly_crystallised": false, "strongest_bragg_peak_of_the_cations": 0.233, "mean_atom_of_the_channel_faces": {"bonds_to_insulator_anions": 2.75, "bonds_to_insulator_cations": 0.125, "bonds_along_the_face": 0.0, "share_with_under_four_bonds": 0.0}, "largest_force_left_ev_angstrom": 0.067, "quench_ps": 13.8, "structure_from_learned_potential": {"lattice_angstrom": [[11.81, 0.0, 0.0], [0.0, 11.81, 0.0], [0.0, 0.0, 35.698]], "sites_fractional": [["In", 0.9916, 0.9776, 0.4096], ["In", 0.2578, 0.2574, 0.4105], ["In", 0.0365, 0.5134, 0.4146], ["In", 0.2419, 0.7205, 0.4134], ["In", 0.4923, 0.9691, 0.4151], ["In", 0.773, 0.2697, 0.4107], ["In", 0.5093, 0.5074, 0.4213], ["In", 0.7632, 0.7587, 0.4103], ["P", 0.1273, 0.3745, 0.3702], ["P", 0.381, 0.1182, 0.3758], ["P", 0.13, 0.8666, 0.3693], ["P", 0.3881, 0.6226, 0.3723], ["P", 0.6217, 0.3775, 0.3754], ["P", 0.8897, 0.1316, 0.3715], ["P", 0.6209, 0.8661, 0.3692], ["P", 0.8807, 0.6193, 0.3704], ["In", 0.0042, 0.2534, 0.3287], ["In", 0.2505, 0.001, 0.3317], ["In", 0.9984, 0.7479, 0.3297], ["In", 0.256, 0.5041, 0.3311], ["In", 0.5008, 0.2491, 0.3326], ["In", 0.7521, 0.0026, 0.3323], ["In", 0.4976, 0.7469, 0.3287], ["In", 0.7477, 0.5011, 0.3319], ["P", 0.125, 0.125, 0.2895], ["P", 0.375, 0.375, 0.2895], ["P", 0.125, 0.625, 0.2895], ["P", 0.375, 0.875, 0.2895], ["P", 0.625, 0.125, 0.2895], ["P", 0.875, 0.375, 0.2895], ["P", 0.625, 0.625, 0.2895], ["P", 0.875, 0.875, 0.2895], ["In", 0.0, 0.0, 0.2481], ["In", 0.25, 0.25, 0.2481], ["In", 0.0, 0.5, 0.2481], ["In", 0.25, 0.75, 0.2481], ["In", 0.5, 0.0, 0.2481], ["In", 0.75, 0.25, 0.2481], ["In", 0.5, 0.5, 0.2481], ["In", 0.75, 0.75, 0.2481], ["P", 0.125, 0.375, 0.2068], ["P", 0.375, 0.125, 0.2068], ["P", 0.125, 0.875, 0.2068], ["P", 0.375, 0.625, 0.2068], ["P", 0.625, 0.375, 0.2068], ["P", 0.875, 0.125, 0.2068], ["P", 0.625, 0.875, 0.2068], ["P", 0.875, 0.625, 0.2068], ["In", 0.0, 0.25, 0.1654], ["In", 0.25, 0.0, 0.1654], ["In", 0.0, 0.75, 0.1654], ["In", 0.25, 0.5, 0.1654], ["In", 0.5, 0.25, 0.1654], ["In", 0.75, 0.0, 0.1654], ["In", 0.5, 0.75, 0.1654], ["In", 0.75, 0.5, 0.1654], ["P", 0.125, 0.125, 0.1241], ["P", 0.375, 0.375, 0.1241], ["P", 0.125, 0.625, 0.1241], ["P", 0.375, 0.875, 0.1241], ["P", 0.625, 0.125, 0.1241], ["P", 0.875, 0.375, 0.1241], ["P", 0.625, 0.625, 0.1241], ["P", 0.875, 0.875, 0.1241], ["In", 0.993, 0.0107, 0.081], ["In", 0.2526, 0.2466, 0.0813], ["In", 0.0117, 0.4902, 0.0851], ["In", 0.2461, 0.7524, 0.0834], ["In", 0.4998, 0.0054, 0.0817], ["In", 0.7608, 0.2343, 0.081], ["In", 0.4981, 0.5008, 0.0843], ["In", 0.7431, 0.7566, 0.0846], ["P", 0.1158, 0.3627, 0.0397], ["P", 0.3882, 0.1369, 0.0391], ["P", 0.1144, 0.8759, 0.0448], ["P", 0.3699, 0.6203, 0.0442], ["P", 0.6263, 0.369, 0.0466], ["P", 0.8719, 0.1188, 0.0315], ["P", 0.6254, 0.875, 0.0395], ["P", 0.8916, 0.6379, 0.053], ["In", 0.9717, 0.2676, 0.9869], ["In", 0.2582, 0.9888, 0.0105], ["In", 0.9894, 0.745, 0.0005], ["In", 0.2276, 0.508, 0.0044], ["In", 0.5147, 0.3059, 0.9909], ["In", 0.7612, 0.9475, 0.9864], ["In", 0.4807, 0.7602, 0.0041], ["In", 0.7698, 0.5015, 0.0209], ["Si", 0.1125, 0.9438, 0.7125], ["O", 0.6119, 0.1289, 0.8976], ["O", 0.8963, 0.4374, 0.9835], ["O", 0.1354, 0.8401, 0.9436], ["O", 0.8019, 0.0334, 0.6728], ["O", 0.1532, 0.668, 0.9874], ["Si", 0.6105, 0.0449, 0.8608], ["O", 0.719, 0.2748, 0.7877], ["O", 0.7905, 0.5577, 0.7041], ["Nb", 0.8, 0.0571, 0.6157], ["O", 0.007, 0.0785, 0.5115], ["O", 0.8315, 0.9254, 0.9049], ["O", 0.1546, 0.9742, 0.8185], ["O", 0.6339, 0.3269, 0.9463], ["O", 0.9846, 0.7499, 0.8911], ["O", 0.6053, 0.9547, 0.458], ["Si", 0.1285, 0.4076, 0.9259], ["Si", 0.7299, 0.0101, 0.4546], ["O", 0.1043, 0.433, 0.6509], ["O", 0.0758, 0.5505, 0.5457], ["Si", 0.2458, 0.9158, 0.4637], ["Si", 0.9093, 0.5251, 0.9473], ["O", 0.3911, 0.2496, 0.8352], ["O", 0.6985, 0.6478, 0.7661], ["O", 0.3221, 0.8332, 0.9843], ["O", 0.7554, 0.2974, 0.8606], ["O", 0.8486, 0.4795, 0.7683], ["O", 0.0319, 0.8092, 0.6144], ["O", 0.6105, 0.3169, 0.7243], ["Si", 0.5937, 0.2933, 0.7694], ["Si", 0.3225, 0.4065, 0.7047], ["O", 0.4157, 0.5547, 0.468], ["O", 0.1707, 0.9382, 0.6708], ["Nb", 0.8482, 0.3643, 0.5309], ["Si", 0.9831, 0.7267, 0.7086], ["O", 0.8529, 0.6904, 0.4598], ["Si", 0.2285, 0.755, 0.9605], ["Nb", 0.5468, 0.6721, 0.7463], ["O", 0.0461, 0.4383, 0.7217], ["O", 0.8606, 0.4214, 0.4338], ["O", 0.3808, 0.0766, 0.6264], ["O", 0.7082, 0.0933, 0.8332], ["O", 0.3215, 0.0927, 0.7896], ["O", 0.0523, 0.6294, 0.6856], ["O", 0.4925, 0.0519, 0.8377], ["O", 0.9186, 0.68, 0.7455], ["Nb", 0.0116, 0.7471, 0.4698], ["O", 0.1601, 0.3969, 0.8806], ["O", 0.0916, 0.2932, 0.9464], ["O", 0.6701, 0.5809, 0.4402], ["O", 0.8504, 0.0588, 0.5653], ["O", 0.3561, 0.37, 0.4398], ["O", 0.7982, 0.8803, 0.6117], ["O", 0.7968, 0.9996, 0.4953], ["O", 0.3178, 0.4512, 0.8165], ["O", 0.4457, 0.4264, 0.6866], ["O", 0.1067, 0.1731, 0.8478], ["O", 0.8565, 0.2516, 0.9362], ["O", 0.7377, 0.6503, 0.6396], ["O", 0.3109, 0.2515, 0.9037], ["O", 0.1962, 0.0146, 0.5874], ["Si", 0.113, 0.5102, 0.6884], ["O", 0.7266, 0.4173, 0.4961], ["O", 0.679, 0.6009, 0.9851], ["O", 0.2607, 0.0382, 0.8797], ["O", 0.0701, 0.8193, 0.7235], ["Si", 0.8695, 0.0843, 0.5207], ["Nb", 0.9453, 0.3652, 0.7525], ["O", 0.2211, 0.4477, 0.4977], ["O", 0.3902, 0.4696, 0.8876], ["Nb", 0.3247, 0.1052, 0.9232], ["O", 0.1583, 0.227, 0.4595], ["Si", 0.4306, 0.1429, 0.8107], ["Si", 0.0346, 0.2047, 0.811], ["O", 0.9211, 0.8845, 0.9717], ["O", 0.229, 0.1852, 0.536], ["O", 0.0078, 0.0324, 0.7098], ["Si", 0.5659, 0.3616, 0.6841], ["Si", 0.6892, 0.5756, 0.6737], ["Nb", 0.4129, 0.552, 0.934], ["O", 0.7959, 0.4932, 0.9211], ["O", 0.5465, 0.2538, 0.6562], ["O", 0.8861, 0.2488, 0.7224], ["O", 0.5691, 0.5403, 0.9124], ["O", 0.8612, 0.5475, 0.5238], ["Nb", 0.1519, 0.1129, 0.4928], ["Si", 0.7697, 0.2123, 0.8256], ["Si", 0.8104, 0.5969, 0.7471], ["Si", 0.1518, 0.3031, 0.6534], ["O", 0.1556, 0.0118, 0.4459], ["O", 0.055, 0.6935, 0.4212], ["Nb", 0.6632, 0.6459, 0.9361], ["O", 0.218, 0.5474, 0.4323], ["O", 0.245, 0.52, 0.6997], ["Si", 0.1404, 0.0393, 0.8587], ["Nb", 0.277, 0.155, 0.5837], ["O", 0.5183, 0.1825, 0.7775], ["Nb", 0.9867, 0.8713, 0.9166], ["O", 0.9779, 0.0318, 0.631], ["O", 0.0445, 0.9902, 0.8848], ["O", 0.2389, 0.4639, 0.947], ["O", 0.0326, 0.3364, 0.7951], ["O", 0.1871, 0.7922, 0.4697], ["Si", 0.4004, 0.454, 0.7812], ["O", 0.3495, 0.8837, 0.4361], ["Nb", 0.7505, 0.3335, 0.9143], ["O", 0.2045, 0.978, 0.7431], ["Si", 0.3018, 0.4812, 0.4615], ["O", 0.8054, 0.9352, 0.4237], ["Si", 0.5553, 0.0918, 0.9382], ["O", 0.6489, 0.0684, 0.9685], ["O", 0.0242, 0.498, 0.9255], ["O", 0.013, 0.3587, 0.5195], ["O", 0.6379, 0.0695, 0.6069], ["O", 0.8927, 0.6538, 0.9593], ["Nb", 0.8619, 0.7488, 0.6258], ["O", 0.9816, 0.8911, 0.4612], ["O", 0.9868, 0.738, 0.5234], ["O", 0.5125, 0.8108, 0.7498], ["O", 0.0979, 0.1415, 0.7763], ["O", 0.301, 0.6732, 0.9327], ["O", 0.4331, 0.2157, 0.5761], ["O", 0.6755, 0.8278, 0.9458], ["O", 0.8984, 0.777, 0.6774], ["O", 0.8458, 0.1967, 0.6341], ["Si", 0.7193, 0.8503, 0.902], ["Nb", 0.3071, 0.3632, 0.8634], ["Si", 0.9582, 0.623, 0.546], ["O", 0.5045, 0.6884, 0.9515], ["O", 0.8118, 0.3615, 0.5772], ["O", 0.3381, 0.3794, 0.7483], ["O", 0.6321, 0.9166, 0.8741], ["O", 0.4619, 0.1868, 0.9525], ["Nb", 0.0997, 0.9425, 0.6236], ["O", 0.4247, 0.5822, 0.7657], ["O", 0.4349, 0.4618, 0.9754], ["O", 0.0228, 0.5371, 0.4741], ["Nb", 0.5093, 0.1551, 0.6175], ["O", 0.2015, 0.2606, 0.6127], ["O", 0.8313, 0.2125, 0.5135], ["Nb", 0.9179, 0.1383, 0.6824], ["O", 0.2695, 0.9939, 0.5007], ["O", 0.0546, 0.2202, 0.6669], ["Si", 0.0887, 0.4694, 0.5085], ["O", 0.7257, 0.717, 0.8907], ["O", 0.5285, 0.4026, 0.7867], ["O", 0.9006, 0.1814, 0.815], ["O", 0.2588, 0.3045, 0.6823], ["Nb", 0.7956, 0.5294, 0.4666], ["O", 0.9073, 0.6499, 0.5871], ["O", 0.719, 0.1416, 0.4435], ["O", 0.2275, 0.0785, 0.9609], ["O", 0.6505, 0.4477, 0.663], ["O", 0.5851, 0.639, 0.6951], ["Si", 0.1972, 0.0451, 0.7822], ["O", 0.4539, 0.0024, 0.9262]]}, "structure_after_r2scan": {"lattice_angstrom": [[11.81, 0.0, 0.0], [0.0, 11.81, 0.0], [0.0, 0.0, 35.698]], "sites_fractional": [["In", 0.9796, 0.9768, 0.4104], ["In", 0.2554, 0.2625, 0.4094], ["In", 0.0242, 0.5183, 0.4139], ["In", 0.2341, 0.725, 0.4138], ["In", 0.4845, 0.9714, 0.4152], ["In", 0.7669, 0.2704, 0.41], ["In", 0.4983, 0.5103, 0.4216], ["In", 0.7538, 0.7574, 0.4117], ["P", 0.1207, 0.3771, 0.3705], ["P", 0.3766, 0.1198, 0.3757], ["P", 0.1235, 0.869, 0.3704], ["P", 0.3818, 0.6262, 0.3727], ["P", 0.6148, 0.3793, 0.3759], ["P", 0.8847, 0.132, 0.3713], ["P", 0.615, 0.8669, 0.3702], ["P", 0.8733, 0.6227, 0.3706], ["In", 0.0029, 0.2519, 0.3285], ["In", 0.2476, 0.9992, 0.3317], ["In", 0.9969, 0.7469, 0.3298], ["In", 0.254, 0.5032, 0.3313], ["In", 0.4995, 0.2488, 0.3323], ["In", 0.749, 0.0002, 0.3323], ["In", 0.4959, 0.7453, 0.3286], ["In", 0.7449, 0.4988, 0.3318], ["P", 0.125, 0.125, 0.2895], ["P", 0.375, 0.375, 0.2895], ["P", 0.125, 0.625, 0.2895], ["P", 0.375, 0.875, 0.2895], ["P", 0.625, 0.125, 0.2895], ["P", 0.875, 0.375, 0.2895], ["P", 0.625, 0.625, 0.2895], ["P", 0.875, 0.875, 0.2895], ["In", 0.0, 0.0, 0.2481], ["In", 0.25, 0.25, 0.2481], ["In", 0.0, 0.5, 0.2481], ["In", 0.25, 0.75, 0.2481], ["In", 0.5, 0.0, 0.2481], ["In", 0.75, 0.25, 0.2481], ["In", 0.5, 0.5, 0.2481], ["In", 0.75, 0.75, 0.2481], ["P", 0.125, 0.375, 0.2068], ["P", 0.375, 0.125, 0.2068], ["P", 0.125, 0.875, 0.2068], ["P", 0.375, 0.625, 0.2068], ["P", 0.625, 0.375, 0.2068], ["P", 0.875, 0.125, 0.2068], ["P", 0.625, 0.875, 0.2068], ["P", 0.875, 0.625, 0.2068], ["In", 0.0, 0.25, 0.1654], ["In", 0.25, 0.0, 0.1654], ["In", 0.0, 0.75, 0.1654], ["In", 0.25, 0.5, 0.1654], ["In", 0.5, 0.25, 0.1654], ["In", 0.75, 0.0, 0.1654], ["In", 0.5, 0.75, 0.1654], ["In", 0.75, 0.5, 0.1654], ["P", 0.125, 0.125, 0.1241], ["P", 0.375, 0.375, 0.1241], ["P", 0.125, 0.625, 0.1241], ["P", 0.375, 0.875, 0.1241], ["P", 0.625, 0.125, 0.1241], ["P", 0.875, 0.375, 0.1241], ["P", 0.625, 0.625, 0.1241], ["P", 0.875, 0.875, 0.1241], ["In", 0.9919, 0.0124, 0.0805], ["In", 0.2541, 0.2443, 0.0814], ["In", 0.0117, 0.4903, 0.0849], ["In", 0.2474, 0.7507, 0.0835], ["In", 0.5015, 0.0043, 0.0813], ["In", 0.762, 0.234, 0.0808], ["In", 0.502, 0.4978, 0.0843], ["In", 0.7443, 0.755, 0.0844], ["P", 0.1149, 0.3586, 0.0398], ["P", 0.3914, 0.137, 0.0378], ["P", 0.1166, 0.8766, 0.0448], ["P", 0.3699, 0.6148, 0.0448], ["P", 0.6316, 0.3705, 0.0445], ["P", 0.8691, 0.1177, 0.0305], ["P", 0.6239, 0.8705, 0.0383], ["P", 0.8944, 0.6397, 0.0519], ["In", 0.9736, 0.2697, 0.9874], ["In", 0.2608, 0.9865, 0.0096], ["In", 0.9967, 0.7473, 0.0004], ["In", 0.2332, 0.4969, 0.0044], ["In", 0.5184, 0.2938, 0.9908], ["In", 0.7586, 0.9365, 0.9854], ["In", 0.4758, 0.7547, 0.0046], ["In", 0.7752, 0.5025, 0.0189], ["Si", 0.1093, 0.9078, 0.7141], ["O", 0.6161, 0.1207, 0.8951], ["O", 0.9071, 0.45, 0.9818], ["O", 0.128, 0.8165, 0.9437], ["O", 0.7967, 0.0118, 0.6736], ["O", 0.1606, 0.6581, 0.9905], ["Si", 0.613, 0.0403, 0.8579], ["O", 0.7043, 0.2682, 0.7861], ["O", 0.7766, 0.5341, 0.7053], ["Nb", 0.8043, 0.0408, 0.6158], ["O", 0.9932, 0.0876, 0.5083], ["O", 0.834, 0.8955, 0.8995], ["O", 0.1496, 0.952, 0.8214], ["O", 0.6408, 0.3224, 0.9456], ["O", 0.9938, 0.7273, 0.8806], ["O", 0.5947, 0.9697, 0.4589], ["Si", 0.1289, 0.3957, 0.9244], ["Si", 0.7235, 0.0139, 0.456], ["O", 0.0915, 0.3914, 0.6522], ["O", 0.0675, 0.5432, 0.5455], ["Si", 0.2392, 0.9159, 0.4656], ["Si", 0.9183, 0.5296, 0.9436], ["O", 0.3662, 0.2384, 0.8283], ["O", 0.6941, 0.6264, 0.7676], ["O", 0.3205, 0.8284, 0.9829], ["O", 0.7607, 0.2926, 0.8586], ["O", 0.8429, 0.4537, 0.7695], ["O", 0.0328, 0.7832, 0.6186], ["O", 0.5977, 0.3129, 0.7226], ["Si", 0.5804, 0.287, 0.7673], ["Si", 0.3104, 0.3899, 0.7057], ["O", 0.403, 0.5621, 0.4684], ["O", 0.1714, 0.9159, 0.673], ["Nb", 0.8374, 0.3644, 0.5322], ["Si", 0.976, 0.6954, 0.7079], ["O", 0.8428, 0.6913, 0.4613], ["Si", 0.2288, 0.7426, 0.9613], ["Nb", 0.5456, 0.6635, 0.7476], ["O", 0.0255, 0.4066, 0.7221], ["O", 0.8502, 0.423, 0.4345], ["O", 0.3897, 0.0516, 0.6269], ["O", 0.7136, 0.0877, 0.8307], ["O", 0.3206, 0.0604, 0.7883], ["O", 0.0273, 0.5919, 0.6827], ["O", 0.4941, 0.0542, 0.8358], ["O", 0.9131, 0.6521, 0.7456], ["Nb", 0.0022, 0.7487, 0.4708], ["O", 0.1584, 0.3751, 0.8791], ["O", 0.0959, 0.2837, 0.9467], ["O", 0.6591, 0.5826, 0.4415], ["O", 0.859, 0.0418, 0.5663], ["O", 0.3509, 0.3778, 0.4387], ["O", 0.7982, 0.865, 0.6124], ["O", 0.7848, 0.9974, 0.4976], ["O", 0.3147, 0.4522, 0.8167], ["O", 0.4295, 0.4165, 0.6856], ["O", 0.0795, 0.1466, 0.8497], ["O", 0.8626, 0.262, 0.9349], ["O", 0.7328, 0.6374, 0.6409], ["O", 0.327, 0.2453, 0.901], ["O", 0.199, 0.9873, 0.5887], ["Si", 0.0922, 0.475, 0.6882], ["O", 0.7166, 0.4174, 0.4975], ["O", 0.7074, 0.6108, 0.9798], ["O", 0.2557, 0.0357, 0.8786], ["O", 0.0761, 0.7774, 0.7209], ["Si", 0.8602, 0.0815, 0.5221], ["Nb", 0.9363, 0.333, 0.7567], ["O", 0.2104, 0.4462, 0.4962], ["O", 0.3855, 0.4652, 0.8862], ["Nb", 0.3297, 0.0976, 0.9213], ["O", 0.1602, 0.2297, 0.46], ["Si", 0.4209, 0.1318, 0.8074], ["Si", 0.035, 0.1885, 0.81], ["O", 0.9146, 0.8774, 0.9707], ["O", 0.2105, 0.1767, 0.5393], ["O", 0.9992, 0.9902, 0.7126], ["Si", 0.5504, 0.3532, 0.6821], ["Si", 0.6794, 0.5636, 0.6744], ["Nb", 0.4074, 0.5372, 0.9343], ["O", 0.7996, 0.498, 0.9196], ["O", 0.5342, 0.2434, 0.655], ["O", 0.8821, 0.2157, 0.7253], ["O", 0.5646, 0.5223, 0.9134], ["O", 0.8534, 0.547, 0.5237], ["Nb", 0.1419, 0.1141, 0.4915], ["Si", 0.7649, 0.211, 0.8228], ["Si", 0.8035, 0.5707, 0.7482], ["Si", 0.1487, 0.2662, 0.6571], ["O", 0.1491, 0.0117, 0.4471], ["O", 0.0443, 0.699, 0.4226], ["Nb", 0.6539, 0.6394, 0.9331], ["O", 0.207, 0.5517, 0.4317], ["O", 0.2225, 0.495, 0.7002], ["Si", 0.1313, 0.0185, 0.8612], ["Nb", 0.2723, 0.1297, 0.5828], ["O", 0.5046, 0.1755, 0.7737], ["Nb", 0.982, 0.8299, 0.914], ["O", 0.9798, 0.0031, 0.6332], ["O", 0.0469, 0.9618, 0.8894], ["O", 0.2372, 0.4565, 0.945], ["O", 0.0505, 0.3188, 0.7937], ["O", 0.1791, 0.7934, 0.4715], ["Si", 0.3937, 0.4497, 0.7808], ["O", 0.3433, 0.8862, 0.4379], ["Nb", 0.7539, 0.3378, 0.9128], ["O", 0.1946, 0.9401, 0.7469], ["Si", 0.2916, 0.4865, 0.4607], ["O", 0.7958, 0.9349, 0.4256], ["Si", 0.5594, 0.0839, 0.9357], ["O", 0.6529, 0.0606, 0.9659], ["O", 0.0242, 0.4831, 0.9203], ["O", 0.9996, 0.3564, 0.5167], ["O", 0.6447, 0.0636, 0.6068], ["O", 0.9283, 0.6634, 0.9508], ["Nb", 0.8585, 0.7325, 0.6271], ["O", 0.9731, 0.8936, 0.4629], ["O", 0.9813, 0.736, 0.5252], ["O", 0.5161, 0.8032, 0.7526], ["O", 0.0977, 0.1158, 0.7775], ["O", 0.3016, 0.6629, 0.933], ["O", 0.4263, 0.1949, 0.5754], ["O", 0.6656, 0.8212, 0.9407], ["O", 0.892, 0.7585, 0.6792], ["O", 0.8576, 0.1737, 0.6365], ["Si", 0.7129, 0.8375, 0.8973], ["Nb", 0.3055, 0.3552, 0.8618], ["Si", 0.952, 0.6186, 0.5457], ["O", 0.5018, 0.6709, 0.9538], ["O", 0.8122, 0.3757, 0.5793], ["O", 0.3321, 0.3698, 0.7494], ["O", 0.6323, 0.9102, 0.869], ["O", 0.4678, 0.1785, 0.9505], ["Nb", 0.1025, 0.9164, 0.6257], ["O", 0.4185, 0.5762, 0.764], ["O", 0.4288, 0.4466, 0.9759], ["O", 0.0143, 0.5395, 0.4739], ["Nb", 0.5078, 0.1394, 0.6163], ["O", 0.2019, 0.2235, 0.6171], ["O", 0.8116, 0.2079, 0.5226], ["Nb", 0.9165, 0.1046, 0.6863], ["O", 0.2598, 0.9951, 0.5026], ["O", 0.0602, 0.1778, 0.673], ["Si", 0.0782, 0.4667, 0.507], ["O", 0.7114, 0.7037, 0.8862], ["O", 0.5209, 0.3961, 0.7867], ["O", 0.895, 0.1938, 0.805], ["O", 0.254, 0.2792, 0.6862], ["Nb", 0.7847, 0.5293, 0.4672], ["O", 0.9011, 0.6382, 0.5875], ["O", 0.7292, 0.147, 0.4469], ["O", 0.2343, 0.074, 0.9593], ["O", 0.6329, 0.4411, 0.661], ["O", 0.5798, 0.6334, 0.6961], ["Si", 0.1935, 0.0158, 0.7841], ["O", 0.4575, 0.9945, 0.9235]]}, "definitions": "The barrier for holes is the channel's valence edge less the insulator's, and that for electrons is the insulator's conduction edge less the channel's. By our own rule, the glass's valence edge passes over one filled level for every 20 anions, which in oxides usually puts it 0.2 to 0.7 eV under the highest, and with nitrogen can put it further. Its conduction edge passes over up to as many empty levels that are spread over fewer than ten atoms.", "run_times": ["r²SCAN and HSE06 on the channel's crystal in our DFT code (8 atoms): 28 s on 16 vCPUs (AMD EPYC).", "melt, quench and vibrations of the glass with PET-MAD, 6 runs (112 atoms): 2,250 to 2,415 s each on 4 vCPUs (AMD EPYC).", "r²SCAN relaxation of the glass in our DFT code, 6 runs (112 atoms): 151 to 645 s each on 16 vCPUs (AMD EPYC, Intel Xeon).", "levels of the glass in our DFT code, once with HSE06 and twice with dielectric-dependent PBE0, 6 runs (112 atoms): 336 to 1,456 s each on 16 vCPUs (AMD EPYC, Intel Xeon).", "melt and quench of the insulator on the channel with PET-MAD, 10 runs (244 atoms): 510 to 2,086 s each on 16 vCPUs (AMD EPYC, Intel Xeon).", "r²SCAN relaxation of the stack in our DFT code, 10 runs (244 atoms): 252 to 697 s each on 16 vCPUs (AMD EPYC, Intel Xeon)."]}